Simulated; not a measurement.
{"film": "amorphous In–Zn oxide (In:Zn = 1:1)", "defect": "one added H", "method": "Plane-wave PAW DFT in VASP 6.6.1, with the potentials In_d, Ga_d_GW, Zn, O and H, at 450 eV, in a periodic amorphous cell of about 72 metal atoms, made self-consistent at the one k-point (¼, ¼, ¼). Each run begins with a rough one in PBEsol, which in a charged cell gives a BRMIX warning, as it starts from neutral atoms. Every run is a single point at a structure that r²SCAN relaxed in our DFT code, in a cell that a learned potential had quenched. A defect's structure is a minimum from a search about one site. It needn't be the lowest there, nor its charge the stable one. The cell has one defect for about 100 O, and a uniform background cancels any charge. Its O are matched to the perfect film's by the least movement, which also names any vacant site, and a distance from the defect is from the nearest of that site and its H. r²SCAN and LAK are meta-GGAs, and HSE06 is a screened hybrid. A quadrupole coupling, as NMR sees it, is C_Q = eQV_zz/h, where V_zz is the largest principal value in size of the electric field gradient at the nucleus, with the atoms at rest and no spin. η is that tensor's asymmetry, from 0 to 1, and near 1 the sign of C_Q means little. Q is 2.85783 for ²H, −25.58 for ¹⁷O, 772 for ¹¹⁵In, 107 for ⁷¹Ga and 122 for ⁶⁷Zn, in mb (Pyykkö, Mol. Phys. 116, 1328, 2018), the last good to 8%. The cores are frozen, so their polarisation is left out. The atoms described are any H, any hydroxyl's O, the nearest metal to any H on metal and, where electrons are trapped, the nearby metal or pair of metals whose spheres gain most s electrons in r²SCAN. Beside an H, those must also match the metals that hold the electrons in our DFT code. If that leaves no O or no metal, the most changed one is added, which is that within 4 Å whose 1s level the defect moves most, up or down. In, Ga and Zn count as bonded to O within 2.65, 2.35 and 2.5 Å, and to H within 2.45, 2.2 and 2.25, and H to O within 1.3.", "film's_making": "The film is modelled by 7 cubic, periodic and stoichiometric cells of 162 atoms, with no surface and no hydrogen of their own. A learned potential cooled each from a melt, at 10 K/ps from 1,900 to 700 K, at no pressure. 5 more of this film's cells were dropped for beginning to crystallise. r²SCAN relaxed the cells to zero pressure, though a cube keeps a shear stress of about 1 GPa, and aged them: it put a vacancy (neutral, and +2) or a proton at each O, or a hydride beside each metal atom, relaxed, undid that and relaxed again, and kept any form that was over 0.04 eV lower with no O–O or metal–metal bond. A wider search can still find lower ones. A sputtered or ALD film isn't made so, and its structure may differ.", "known_errors": "Against PySCF's r²SCAN with all electrons in 11 small molecules, the gradients at In, Ga and Zn were on average 10 to 12% too small with the usual potentials, and 2 to 4% with semicore ones, which free the next s and p shells. With either they were about 4% too small at O, and 3% too large at H. In four cells of amorphous InGaZnO₄, semicore potentials raised In's by 10%, Ga's by 9% and Zn's by 4%. No value here is corrected for that. In five defects' cells with the usual potentials, a cutoff of 600 eV or four k-points moved an element's in r²SCAN by under 1% on average. No larger cell was tried, and no second code has repeated a film.", "lab_check": "Against seven measured couplings of Zn, Ga and O in crystalline oxides and hydroxides, r²SCAN's median miss was 20%, which misses our bar of 15%, LAK's 20% and HSE06's 18%. r²SCAN's were 20 to 26% too small at three Ga, 43% at the one Zn, and up to 17% too large at three O. With semicore potentials, which we tried afterwards, its median miss was 18%. We found none at In or H, or in a film.", "series": "Quadrupole couplings: added H atoms in amorphous In–Zn oxide (In:Zn = 1:1)", "cell": {"name": "cell 6, site 82, from a later search", "atoms_with_no_defect": "In36 Zn36 O90", "side_Å": 12.78, "film's_density_g/cm³": 6.32}, "charge": "+1", "hydrogen_is": "a hydroxyl", "atoms_within_4_Å_of_the_defect_or_described_below,_by_their_numbers_in_this_cell,_xyz_in_Å": "H 162: 0.00 0.00 0.00; O 161: -0.25 -0.18 -0.97; O 113: 0.39 0.53 1.37; Zn 36: 1.83 1.50 0.65; In 2: 1.47 -0.64 -2.05; In 4: -1.26 1.81 1.44; In 1: -2.21 -1.35 -0.57; O 144: -2.74 0.35 0.75; O 82: -1.06 -2.67 0.58; O 111: -1.36 2.57 -0.56; In 6: -1.33 1.33 -2.48; O 136: 2.92 -1.31 -0.47; O 115: 1.54 2.95 -0.49; In 15: 0.36 -0.17 3.41; O 123: -2.60 -0.35 -2.45; O 129: -0.08 -0.14 -3.67; In 28: -0.04 -3.59 -1.03; O 145: 1.41 -2.67 -2.31; O 83: -1.60 -0.97 3.36; O 93: 1.00 -2.27 3.12; O 101: -1.70 -2.91 -2.14", "about_this_form": ["The film doesn't go back once this defect is undone, so its changes include a lasting rearrangement."], "nuclei": [{"nucleus": "²H of atom 162", "is": "a hydroxyl's H", "neighbours_(and_how_many_O_each_metal_has)": "nearest O at 1.013 and 1.52 Å; its O has In at 2.08 Å (5 O), In at 2.32 Å (6 O), In at 2.39 Å (6 O)", "C_Q_MHz": {"r²SCAN": 0.16, "LAK": 0.155, "HSE06": 0.16}, "η": {"r²SCAN": 0.1, "LAK": 0.11, "HSE06": 0.1}}, {"nucleus": "¹⁷O of atom 161", "is": "a hydroxyl's O", "neighbours_(and_how_many_O_each_metal_has)": "In at 2.08 Å (5 O), In at 2.32 Å (6 O), In at 2.39 Å (6 O); H at 1.013 Å", "from_the_defect_Å": 1.01, "in_the_perfect_film": "In at 2.03 Å (4 O), In at 2.23 Å (5 O), In at 2.30 Å (6 O), In at 2.32 Å (6 O)", "moved_from_there_Å": 0.34, "in_the_perfect_film_in_r²SCAN": {"C_Q_MHz": -4.52, "η": 0.43}, "C_Q_MHz": {"r²SCAN": 3.84, "LAK": 3.76, "HSE06": 3.98}, "η": {"r²SCAN": 0.67, "LAK": 0.79, "HSE06": 0.63}}, {"nucleus": "¹¹⁵In of atom 6", "is": "the most changed metal within 4 Å", "neighbours": "O at 2.08, 2.11, 2.27, 2.28, 2.28 and 2.39 Å; nearest metal Zn at 3.12 Å", "from_the_defect_Å": 3.11, "in_the_perfect_film": "O at 2.13, 2.14, 2.14, 2.18, 2.27 and 2.32 Å; nearest metal Zn at 3.03 Å", "moved_from_there_Å": 0.31, "in_the_perfect_film_in_r²SCAN": {"C_Q_MHz": 213, "η": 0.42}, "C_Q_MHz": {"r²SCAN": -296, "LAK": -296, "HSE06": -314}, "η": {"r²SCAN": 0.98, "LAK": 0.96, "HSE06": 0.98}}], "other_atoms_within_4_Å": {"columns": "the atom (and its neighbours), its distance from the defect in Å, C_Q in MHz in the perfect film in r²SCAN, the same here in r²SCAN, LAK and HSE06, and η here in r²SCAN", "rows": ["O 113 (In2Zn) 1.52 4.01 2.95 2.74 3.08 0.30", "Zn 36 (3 O, was 4 O) 2.45 34.7 57.6 58.7 58.1 0.10", "In 2 (5 O, was 4 O) 2.60 -319 199 196 207 0.73", "In 4 (5 O) 2.63 -326 294 291 311 0.86", "In 1 (6 O) 2.65 -163 -161 -161 -171 0.43", "O 144 (In3Zn) 2.86 -1.86 -2.97 -2.83 -3.14 0.08", "O 82 (In3) 2.93 5.37 5.49 4.97 5.88 0.32", "O 111 (In4) 2.96 -2.13 1.78 1.61 1.91 0.85", "O 136 (In2Zn) 3.23 4.96 5.13 4.72 5.42 0.37", "O 115 (InZn3) 3.37 -3.02 2.18 2.09 2.28 0.85", "In 15 (6 O) 3.43 -63 175 173 185 0.84", "O 123 (In2Zn2) 3.59 2.31 2.94 2.83 3.05 0.83", "O 129 (In2Zn2, was InZn2) 3.68 1.95 -2.24 -2.10 -2.32 0.62", "In 28 (5 O) 3.73 284 283 279 301 0.33", "O 145 (In4) 3.80 2.31 2.53 2.28 2.74 0.47", "O 83 (In2Zn2) 3.85 2.05 2.24 2.10 2.39 0.67", "O 93 (In3Zn2) 3.99 1.24 1.11 0.90 1.21 0.21", "O 101 (In3Zn) 3.99 2.34 2.23 2.08 2.30 0.56"]}, "run_times": ["r²SCAN ground state, with core levels and field gradients, in VASP, 2 runs (162 to 163 atoms): 517 to 548 s each on 16 vCPUs (Intel Xeon).", "LAK ground state, with core levels and field gradients, in VASP (163 atoms): 797 s on 16 vCPUs (AMD EPYC).", "HSE06 ground state, with core levels and field gradients, in VASP (163 atoms): 1,880 s on 16 vCPUs (AMD EPYC)."]}